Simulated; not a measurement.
{"formula": "Rb4YAc3Se8", "space_group": "R-3m", "property": "Bader charges", "method": {"name": "r²SCAN+rVV10, with Bader's analysis of the density", "program": "our DFT code", "known_error": "In our tests on over 100 crystals, our DFT code's and VASP's mean charges of an element differed by 0.01 e in the median, and by about 0.3 e at most, in perchlorates, where our DFT code's match a calculation with all the electrons."}, "notes": ["A Bader charge is not an oxidation state: in a salt it's usually smaller, and in an alloy it also counts how the atoms share the space.", "Our own script averages the atoms' charges, and gives any maximum of the density on a bond between two like atoms of a non-metal or metalloid to those atoms.", "The values leave out spin–orbit coupling.", "The remaining notes are on the crystal's structure and ground state.", "The gap in r²SCAN+rVV10 is typically 20 to 30% too narrow, by our tests.", "With spin–orbit coupling a gap in r²SCAN+rVV10 is usually too narrow, so it needn't be nearer the real one than the gap without."], "structure": {"cell": {"a": 8.975, "c": 23.735}, "sites": [["Rb", "3a", 0, 0, 0], ["Rb", "9e", 0.5, 0, 0], ["Y", "3b", 0, 0, 0.5], ["Ac", "9d", 0.5, 0, 0.5], ["Se", "6c", 0, 0, 0.2381], ["Se", "18h", 0.1581, 0.8419, 0.5683]], "relaxed_in": "r²SCAN+rVV10", "starting_structure": "a calculated one from the Alexandria database"}, "values": {"mean_charges_e": {"Rb": 0.79, "Y": 2.0, "Ac": 2.0, "Se": -1.4}, "mean_basin_volumes_Å3": {"Rb": 29.4, "Y": 16.2, "Ac": 26.0, "Se": 42.5}}, "ground_state": {"method": "r²SCAN+rVV10", "program": "our DFT code", "energy_above_hull_meV_per_atom": 16, "magnetic_order": "none"}, "run_times": {"this_property": ["Our DFT code, r²SCAN+rVV10 single point with Bader charges (16 atoms, 108 k-points): 23 s on 16 vCPUs (Intel Xeon)."]}}